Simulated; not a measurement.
{"material": "amorphous SiO₂/largely crystalline HfO₂ with an oxide layer of 50% Ca and 50% Na", "family": "dipole layers between amorphous silica and largely crystalline hafnia", "design": {"dopant": "Na", "codopant": "Ca", "share": 50}, "added_cations_1e14_per_cm2": {"Ca": 3.63, "Na": 3.63}, "method": "Learned potentials made this structure. NEP89 quenched the two films, and PET-MAD relaxed them, and then, with every mass set to 25 u, melted the middle of the stack at 5000 K, held it at 3200 K for 4.5 ps, cooled it to 1400 K in 9 ps and then to 100 K, and relaxed it. r²SCAN at 500 eV (PAW, Γ point, dipole correction) then relaxed it for up to 12 steps, towards 0.12 eV/Å. Atoms tagged 0 stayed where the potentials put them, and those tagged 2 moved as one body. The undoped stacks' and crystalline oxides' values were calculated beforehand in the DFT code, with the same PAW files. A threshold shift is the vacuum step of a blank, which is the same stack with a layer of HfO₂, less this stack's.", "check_against_measurements": "This method missed its check: for six elements, differences between mean shifts were 0.32 V off, where 0.25 was allowed and predicting no change gives 0.44. That supports a large change's direction, and not its size. The other quantities are unchecked. No measured shift was compared for Ca. No measured shift was compared for Na.", "limits": "There is no silicon channel, gate metal or fixed charge, and the layer was put at the interface by hand. The potentials have no explicit long-range electrostatics. PET-MAD's energies favour large dipoles more than r²SCAN's do, so it probably exaggerates differences between layers. The slab's free faces can set its gap. The melt's height is fixed by an assumed volume for each oxide, which the added thickness mostly repeats.", "note": "This is one small glass. Its step scatters from glass to glass by 0.6 to 1.2 V, depending on the layer, so only the mean of many is a prediction. A state's shares are as the DFT code divides it among the atoms, and another division would give other shares.", "zero_of_the_shifts": "The blank only adds HfO₂ to HfO₂, which should shift nothing, yet its vacuum step lies 0.26 ± 0.05 V from that of the stack with no layer, for an unknown cause. So the zero of these shifts is unsure by about that much, and those from the blank were mostly more negative than the measured ones.", "threshold_shift_of_all_cells_V": {"mean": -1.185, "standard_error": 0.087, "cells": 128, "mean_from_the_stack_with_no_layer": -0.92}, "r2SCAN": {"vacuum_step_hafnia_less_silica_eV": 0.207, "slab_gap_eV": 4.122, "highest_filled_state_shares": {"O": 0.95, "Si": 0.0, "Hf": 0.05, "Na": 0.0, "Ca": 0.0}, "lowest_empty_state_shares": {"O": 0.65, "Si": 0.18, "Hf": 0.05, "Na": 0.05, "Ca": 0.07}, "threshold_shift_V": -2.113, "largest_force_left_eV_per_angstrom": 3.05, "dopants": {"Ca": {"effective_coordination_number": 5.06, "oxygen_bond_angstrom": 2.359, "share_of_its_oxygens_on_Si": 0.38, "share_of_its_oxygens_on_Hf": 0.75}, "Na": {"effective_coordination_number": 3.97, "oxygen_bond_angstrom": 2.337, "share_of_its_oxygens_on_Si": 0.5, "share_of_its_oxygens_on_Hf": 0.61}}, "Si_O_Si_bridges": 44, "oxygens_on_one_Si": 8, "O_O_bonds": 0}, "structure_from_the_learned_potentials": {"cell_angstrom": [10.5, 10.5, 29.0], "elements": "O O O O O Si O Si O O O O Si O Si O Si O Si O O O O Si O Si Si Si O Si O O O Si O Si Si O Si Si O O Si O O Si O Si O O O O O O O Si Si O O O O Si O O O O O O Si O O Si O Hf O O O O Hf Hf O O Hf O O Hf O O Hf O Hf O O O O O Hf O Hf O O O O O O O Hf O O O Hf Hf Hf O O Hf O Hf Hf O O O Hf Hf Hf O O O O O O Hf Hf Hf O O Hf O O O O O O Hf O Na Ca Na Na O Ca O O O Ca Na O Ca", "tags": "00010111010101100110000000010110111000000010110111001100010111111011110112222121121122112121222212112222122121122112121222111122211211121111121211111111111111", "positions_angstrom": [[1.98, 3.914, 8.24], [7.871, 2.614, 8.358], [5.545, 5.747, 6.862], [4.966, 8.133, 10.641], [4.013, 0.08, 6.282], [0.659, 1.596, 12.276], [3.426, 4.985, 10.651], [2.147, 5.856, 11.025], [9.98, 6.447, 5.48], [8.556, 1.388, 14.384], [4.756, 4.007, 8.63], [3.364, 8.203, 12.709], [0.583, 4.335, 8.97], [7.028, 9.676, 10.065], [3.434, 8.405, 11.122], [0.914, 9.46, 9.22], [7.845, 2.907, 6.743], [10.048, 2.754, 12.701], [1.921, 0.116, 9.82], [8.814, 4.104, 6.222], [8.344, 1.584, 5.908], [6.611, 7.559, 8.539], [1.002, 4.284, 5.826], [5.262, 9.753, 6.898], [1.362, 9.98, 6.706], [8.335, 0.04, 6.43], [10.143, 5.045, 6.321], [8.991, 0.037, 13.591], [5.351, 8.254, 6.274], [7.495, 4.52, 11.656], [8.816, 9.232, 14.46], [2.798, 0.661, 8.534], [7.471, 3.529, 12.981], [8.367, 10.031, 10.911], [2.06, 2.189, 12.828], [9.176, 7.733, 6.119], [5.084, 4.227, 7.06], [10.095, 8.07, 7.415], [2.203, 3.553, 6.652], [0.196, 9.522, 7.771], [6.27, 3.27, 6.492], [4.989, 9.603, 8.485], [3.704, 2.265, 12.733], [9.394, 0.018, 7.685], [8.869, 0.979, 10.277], [4.655, 4.011, 10.305], [2.123, 1.965, 6.347], [2.326, 7.276, 13.628], [7.845, 10.492, 12.406], [6.003, 4.592, 10.963], [6.756, 10.362, 6.769], [8.835, 9.25, 5.501], [2.416, 7.342, 10.425], [9.299, 8.775, 11.104], [10.26, 2.956, 9.142], [2.582, 0.539, 6.934], [6.294, 7.138, 6.992], [2.998, 9.912, 10.782], [7.734, 7.048, 6.311], [8.171, 5.929, 11.894], [8.356, 3.641, 10.608], [8.748, 2.892, 13.76], [4.048, 3.21, 14.049], [8.976, 3.716, 15.11], [1.09, 1.185, 10.734], [10.331, 5.324, 7.923], [4.258, 2.666, 11.236], [0.827, 5.194, 10.323], [8.811, 2.459, 9.651], [1.918, 5.997, 12.624], [3.7, 4.014, 6.244], [5.909, 8.723, 9.473], [5.492, 0.722, 16.107], [1.915, 7.399, 21.992], [5.413, 0.716, 23.52], [0.165, 1.029, 21.693], [5.412, 3.523, 23.458], [0.413, 1.898, 17.859], [8.916, 2.149, 21.987], [3.947, 1.544, 15.367], [0.547, 7.456, 17.45], [1.913, 0.716, 23.515], [3.675, 3.862, 19.267], [9.217, 9.476, 18.384], [5.416, 8.776, 23.466], [5.416, 7.4, 21.996], [3.61, 5.295, 17.761], [1.666, 9.706, 18.62], [3.666, 10.065, 23.091], [1.977, 7.524, 19.898], [0.167, 10.067, 23.089], [1.752, 4.658, 15.935], [3.664, 1.03, 21.7], [8.915, 5.964, 23.517], [5.41, 5.962, 23.52], [7.169, 8.808, 21.515], [2.214, 1.038, 18.109], [0.165, 6.282, 21.698], [5.618, 1.269, 18.089], [5.437, 7.793, 19.81], [1.913, 5.963, 23.513], [3.664, 6.283, 21.697], [1.911, 3.523, 23.452], [7.164, 6.284, 21.704], [3.754, 2.484, 17.482], [3.658, 3.553, 21.502], [0.162, 4.812, 23.082], [6.885, 0.098, 18.941], [0.164, 8.803, 21.512], [5.338, 5.001, 19.534], [0.202, 3.312, 19.286], [3.661, 4.813, 23.084], [5.414, 2.148, 21.991], [8.849, 2.68, 19.844], [10.144, 4.581, 17.822], [7.166, 10.066, 23.096], [5.347, 2.469, 19.8], [1.914, 2.148, 21.984], [7.397, 8.74, 19.304], [1.918, 8.774, 23.461], [8.913, 3.524, 23.456], [0.16, 3.554, 21.499], [1.442, 5.604, 17.534], [5.479, 6.419, 17.979], [0.17, 8.389, 19.247], [8.953, 7.502, 19.936], [7.163, 3.557, 21.505], [7.165, 1.034, 21.706], [8.916, 8.775, 23.469], [6.993, 2.774, 17.698], [3.224, 6.988, 14.919], [7.163, 4.814, 23.088], [7.065, 3.803, 19.411], [3.568, 8.734, 19.338], [6.054, 5.418, 16.28], [8.92, 0.717, 23.517], [8.039, 4.974, 16.436], [1.766, 4.662, 19.341], [6.894, 7.908, 17.599], [3.919, 7.859, 17.628], [2.069, 2.227, 19.816], [3.673, 8.806, 21.51], [7.578, 5.416, 18.402], [8.916, 7.402, 21.997], [4.208, 0.861, 13.416], [9.075, 6.898, 9.908], [8.863, 8.304, 16.449], [5.896, 9.912, 13.602], [0.418, 2.966, 15.848], [0.995, 8.0, 14.123], [3.917, 4.994, 15.44], [0.019, 0.284, 13.005], [2.422, 0.521, 16.086], [4.025, 0.125, 18.79], [9.422, 7.3, 13.282], [8.769, 1.132, 18.039], [8.724, 6.422, 15.436], [2.196, 8.639, 16.144]]}, "structure_after_r2SCAN": {"cell_angstrom": [10.5, 10.5, 29.0], "elements": "O O O O O Si O Si O O O O Si O Si O Si O Si O O O O Si O Si Si Si O Si O O O Si O Si Si O Si Si O O Si O O Si O Si O O O O O O O Si Si O O O O Si O O O O O O Si O O Si O Hf O O O O Hf Hf O O Hf O O Hf O O Hf O Hf O O O O O Hf O Hf O O O O O O O Hf O O O Hf Hf Hf O O Hf O Hf Hf O O O Hf Hf Hf O O O O O O Hf Hf Hf O O Hf O O O O O O Hf O Na Ca Na Na O Ca O O O Ca Na O Ca", "tags": "00010111010101100110000000010110111000000010110111001100010111111011110112222121121122112121222212112222122121122112121222111122211211121111121211111111111111", "positions_angstrom": [[1.98, 3.914, 8.24], [7.871, 2.614, 8.358], [5.545, 5.747, 6.862], [5.018, 8.105, 10.638], [4.013, 0.08, 6.282], [0.873, 1.685, 12.169], [3.458, 4.937, 10.763], [2.163, 5.827, 11.042], [9.98, 6.447, 5.48], [8.714, 1.473, 14.213], [4.756, 4.007, 8.63], [3.517, 8.032, 12.748], [0.583, 4.335, 8.97], [7.066, 9.677, 10.044], [3.501, 8.345, 11.157], [0.914, 9.46, 9.22], [7.845, 2.907, 6.743], [10.185, 2.786, 12.415], [1.974, 0.07, 9.816], [8.814, 4.104, 6.222], [8.344, 1.584, 5.908], [6.611, 7.559, 8.539], [1.002, 4.284, 5.826], [5.262, 9.753, 6.898], [1.362, 9.98, 6.706], [8.335, 0.04, 6.43], [10.143, 5.045, 6.321], [9.221, 0.113, 13.462], [5.351, 8.254, 6.274], [7.56, 4.547, 11.621], [9.015, 9.294, 14.287], [2.798, 0.661, 8.534], [7.716, 3.752, 13.07], [8.447, 10.023, 10.825], [2.245, 2.368, 12.69], [9.176, 7.733, 6.119], [5.084, 4.227, 7.06], [10.095, 8.07, 7.415], [2.203, 3.553, 6.652], [0.196, 9.522, 7.771], [6.27, 3.27, 6.492], [4.989, 9.603, 8.485], [3.912, 2.388, 12.556], [9.394, 0.018, 7.685], [8.974, 0.91, 10.126], [4.707, 4.01, 10.289], [2.123, 1.965, 6.347], [2.313, 7.274, 13.63], [8.051, 10.586, 12.298], [6.028, 4.62, 11.003], [6.756, 10.362, 6.769], [8.835, 9.25, 5.501], [2.48, 7.299, 10.436], [9.361, 8.749, 10.99], [10.26, 2.956, 9.142], [2.582, 0.539, 6.934], [6.294, 7.138, 6.992], [3.006, 9.836, 10.815], [7.734, 7.048, 6.311], [8.257, 5.967, 11.65], [8.259, 3.471, 10.648], [9.046, 2.967, 13.618], [4.45, 3.614, 13.491], [9.68, 3.691, 14.877], [1.227, 1.225, 10.647], [10.331, 5.324, 7.923], [4.374, 2.565, 10.982], [0.857, 5.187, 10.309], [8.826, 2.414, 9.631], [1.766, 6.069, 12.611], [3.7, 4.014, 6.244], [5.93, 8.739, 9.476], [5.942, 1.496, 15.778], [2.842, 7.742, 21.666], [6.339, 1.058, 23.193], [1.091, 1.372, 21.367], [6.338, 3.866, 23.131], [1.202, 2.052, 17.736], [9.842, 2.491, 21.661], [4.225, 2.361, 15.301], [1.504, 7.462, 17.181], [2.839, 1.059, 23.188], [4.508, 4.212, 18.954], [10.191, 9.629, 17.992], [6.343, 9.119, 23.139], [6.343, 7.743, 21.67], [4.504, 5.564, 17.246], [2.577, 9.83, 18.208], [4.592, 10.407, 22.765], [2.957, 7.813, 19.608], [1.093, 10.409, 22.763], [3.102, 3.896, 15.724], [4.591, 1.373, 21.373], [9.842, 6.306, 23.191], [6.337, 6.305, 23.193], [8.096, 9.151, 21.188], [3.024, 1.255, 18.003], [1.091, 6.625, 21.371], [6.422, 1.614, 17.738], [6.371, 8.067, 19.446], [2.84, 6.305, 23.186], [4.591, 6.626, 21.371], [2.838, 3.866, 23.126], [8.091, 6.626, 21.378], [4.525, 2.752, 17.497], [4.585, 3.895, 21.176], [1.089, 5.155, 22.755], [7.723, 0.317, 18.405], [1.091, 9.146, 21.185], [6.2, 5.314, 19.129], [1.063, 3.631, 18.926], [4.588, 5.156, 22.757], [6.34, 2.491, 21.664], [9.73, 3.027, 19.506], [11.084, 4.669, 17.179], [8.093, 10.409, 22.769], [6.268, 2.784, 19.491], [2.84, 2.49, 21.657], [8.343, 9.006, 18.892], [2.845, 9.117, 23.134], [9.84, 3.867, 23.13], [1.086, 3.897, 21.172], [2.419, 5.557, 16.792], [6.388, 6.703, 17.597], [1.111, 8.473, 18.897], [9.86, 7.744, 19.611], [8.089, 3.9, 21.178], [8.092, 1.376, 21.379], [9.843, 9.118, 23.143], [7.876, 3.084, 17.369], [3.106, 6.704, 14.939], [8.09, 5.156, 22.762], [7.93, 4.083, 19.115], [4.532, 8.98, 19.014], [6.924, 5.652, 15.916], [9.846, 1.06, 23.19], [8.896, 5.058, 16.182], [2.609, 5.016, 18.767], [7.863, 8.098, 17.233], [4.882, 8.182, 17.209], [2.906, 2.634, 19.554], [4.6, 9.149, 21.183], [8.527, 5.656, 18.084], [9.843, 7.745, 21.671], [4.378, 1.139, 13.457], [9.02, 6.936, 9.714], [9.953, 8.348, 16.047], [6.439, 10.731, 14.0], [1.099, 2.798, 15.555], [1.162, 8.255, 14.083], [4.955, 5.357, 14.878], [0.268, 0.385, 12.956], [3.051, 0.889, 15.979], [4.889, 0.391, 18.561], [9.57, 7.367, 12.997], [9.616, 1.327, 17.78], [9.535, 6.453, 15.071], [2.984, 8.947, 16.045]]}, "run_times": ["melt and quench of 2 cells with the learned potential PET-MAD, 64 runs (158 atoms): 2,185 to 5,118 s each on 4 vCPUs (AMD EPYC, Intel Xeon).", "r²SCAN relaxation, 128 runs (158 atoms): 114 to 1,376 s each on 16 vCPUs (AMD EPYC, Intel Xeon).", "HSE06 single point, 4 runs (158 atoms): 381 to 628 s each on 16 vCPUs (AMD EPYC)."]}